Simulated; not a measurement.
{"formula": "AgBeAsO4", "space_group": "I-4", "property": "electric field gradients and quadrupole couplings", "method": {"name": "r²SCAN", "program": "dft", "known_error": "In our tests on 74 crystals, 83 quadrupole couplings of various elements lay typically 10% from the measured ones, and within 25% four times in five, though small ones can be far off."}, "notes": ["The gradients are for atoms at rest. Vzz is the tensor's principal value of largest size. A coupling is the size of eQVzz/h, for the isotope's tabulated quadrupole moment Q (Stone, IAEA, INDC(NDS)-0833, 2021).", "The remaining notes are on the crystal's structure and ground state.", "r²SCAN puts Cu's and Ag's filled d levels too high, so such a compound's gap is typically 0.8 to 1.5 eV too narrow, and can close."], "caution": "The crystal's structure or ground state is in some doubt; see the notes after the results.", "values": {"sites": {"Ag": {"Vzz_1e21_V_per_m2": 6.8, "asymmetry": 0.0}, "Be": {"Vzz_1e21_V_per_m2": 0.035, "asymmetry": 0.0, "isotope": "9Be", "quadrupole_coupling_size_MHz": 0.045, "highest_NQR_line_MHz": 0.023}, "As": {"Vzz_1e21_V_per_m2": 0.42, "asymmetry": 0.0, "Vzz_axis": "along c", "isotope": "75As", "quadrupole_coupling_size_MHz": 3.13, "highest_NQR_line_MHz": 1.57}, "O": {"Vzz_1e21_V_per_m2": 12.9, "asymmetry": 0.24, "isotope": "17O", "quadrupole_coupling_size_MHz": 7.98, "highest_NQR_line_MHz": 2.37}}}, "structure": {"cell": {"a": 4.922, "c": 7.247}, "sites": [["Ag", "2a", 0, 0, 0], ["Be", "2c", 0, 0.5, 0.25], ["As", "2b", 0, 0, 0.5], ["O", "8g", 0.1312, 0.2517, 0.3694]], "relaxed_in": "r²SCAN", "starting_structure": "a calculated one from the Alexandria database"}, "ground_state": {"method": "r²SCAN", "program": "dft", "energy_above_hull_meV_per_atom": 11, "magnetic_order": "none"}, "notes_on_the_results": {"notes": ["By Löwdin's projections, As's p orbital along the axis of Vzz holds 0.66 electrons, and the two across it 0.65 each on average. These counts move charge from anions to cations, so they compare only between sites with like neighbours, and to about 0.03 electron. In our tests an imbalance of under 0.2 electron followed the gradient poorly.", "The remaining notes are on the crystal's structure and ground state.", "The crystal lies 11 meV per atom above another structure of this formula, one built by analogy with a form of TlBeAsO₄, in space group Pna2_1."]}, "run_times": {"this_property": ["r²SCAN single point with electric field gradients (7 atoms, 432 k-points): 20 s on 4 vCPUs (Intel Xeon).", "r²SCAN single point (7 atoms, 432 k-points): 11 s on 4 vCPUs (Intel Xeon).", "Together these used 2.1 vCPU-minutes."]}}